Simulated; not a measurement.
{"formula": "CuGaO2", "space_group": "P6_3/mmc", "property": "relaxed structure and formation energy", "method": {"name": "r²SCAN", "program": "dft", "known_error": "On oxides and halides in our tests, it missed measured formation enthalpies by 0.07 eV per atom and volumes by 1% on average. Its competing phases and elements may have used one too. Put on one zero, their energies agreed within 0.13 meV per atom in nine of ten, but about one magnetic run in fifty ended in another state."}, "notes": ["A learned potential took the relaxation's first steps, and DFT finished it. No distortion of lower symmetry was looked for, except any that an order of spins or orbitals brings, so the crystal may be unstable against one.", "The hull is built from a list of measured and predicted phases of these elements, in the same method. Most of those were relaxed by a learned potential and then loosely by DFT, which in a few left the potential's cell as it was.", "In our tests the cohesive energies of 22 transition metals missed by 0.4 eV per atom on average, and a compound carries its elements' errors in proportion.", "The formation energy is relative to fcc Cu, α-Ga and O₂ molecules.", "r²SCAN binds monovalent Cu in oxides too weakly against divalent Cu and the metal, by about 0.1 eV for each Cu atom in our test against measurement. So it makes Cu₂O unstable against CuO and Cu, though the real one is stable.", "r²SCAN puts Cu's and Ag's filled d levels too high, so such a compound's gap is typically 0.8 to 1.5 eV too narrow, and can close."], "caution": "Some of these results are doubtful; see the notes after them.", "structure": {"cell": {"a": 2.966, "c": 11.432}, "sites": [["Cu", "2c", "1/3", "2/3", 0.25], ["Ga", "2a", 0, 0, 0], ["O", "4f", "1/3", "2/3", 0.0882]], "relaxed_in": "r²SCAN", "before_relaxation": {"source": "a calculated one from the Alexandria database", "space_group": "P6_3/mmc", "cell": {"a": 3.013, "c": 11.548}, "sites": [["Cu", "2c", "1/3", "2/3", 0.25], ["Ga", "2a", 0, 0, 0], ["O", "4f", "1/3", "2/3", 0.0881]]}}, "values": {"formation_energy_eV_per_atom": -1.509, "energy_above_hull_meV_per_atom": 0, "cohesive_energy_eV_per_atom": 4.61, "band_gap_eV": 1.31, "gap_is_direct": false, "least_direct_gap_eV": 2.19, "density_g_per_cm3": 6.3, "volume_Å3_per_atom": 10.89, "magnetic_order": "none", "dimensions_of_bonding": 3, "is_polar": false, "nearest_neighbours_Å": {"Cu–O": 1.85, "Ga–O": 1.99}, "neighbours": {"Cu": "2 O at 1.85 Å (180° apart)", "Ga": "6 O at 1.99 Å [GaO₆ octahedron, angles 83 to 97°]", "O": "1 Cu at 1.85 Å and 3 Ga at 1.99 Å"}, "shortest_distances_of_other_pairs_Å": {"Cu–Cu": 2.97, "Ga–Ga": 2.97, "Cu–Ga": 3.33}, "lowest_mixture_of_other_formulas": [{"formula": "Ga2O3", "space_group": "C2/m", "share_of_atoms": 0.625, "formation_energy_eV_per_atom": -2.087, "structure_is_from": "the Materials Project"}, {"formula": "CuO", "space_group": "C2/c", "share_of_atoms": 0.25, "formation_energy_eV_per_atom": -0.771, "structure_is_from": "the Materials Project"}, {"formula": "Cu", "share_of_atoms": 0.125}], "energy_above_that_mixture_meV_per_atom": -12}, "measured": ["Measured on GaCuO2 (Pna21): band gap 1.47 eV (powder, diffuse reflectance absorption edge).", "Measured on CuGaO2 (R-3m): density 6.034 g/cm³ (X-ray).", "Measured on CuGaO2 (delafossite): optical gap 3.6 eV (direct absorption edge).", "Measured on CuGaO2 (phase not stated): optical gap 3.6 eV (direct absorption edge, at F and L points).", "Measured on GaCuO2 (R-3m): volume 11.32 Å³/atom (diffraction)."], "notes_on_the_results": {"notes": ["Through its 6 O, Ga shares edges with 6 Ga. That count leaves out Cu.", "Another structure of this formula, one from the Materials Project in space group R-3m, is level with the crystal, and has nearly the same volume.", "The relaxed crystal is itself among the listed phases, one from the Materials Project, and the Materials Project or the COD lists a sample in its space group.", "No moments survive from a start with parallel spins.", "The band gap is indirect, from H to Γ. The least direct gap lies at Γ."]}, "run_times": {"relaxation_and_ground_state": ["The learned potential PET-MAD, first guess at the structure, which DFT may not use (8 atoms): 9 s on 4 vCPUs (Intel Xeon).", "r²SCAN single point, 2 runs (8 atoms): 6 s (128 k-points, spin-polarised) and 17 s (676 k-points) on 4 vCPUs.", "r²SCAN relaxation (8 atoms, 128 k-points, 5 steps): 5 s on 4 vCPUs (AMD EPYC).", "r²SCAN single point with band energies, 2 runs (8 atoms, 128 k-points): 5 s (bands at 33 k-points) and 7 s (bands at 79 k-points) on 4 vCPUs.", "Together these used 3.3 vCPU-minutes."]}}